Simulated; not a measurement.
{"material": "amorphous B₆₀Si₄₀ oxide", "nominal_atomic_percent": {"B": 22.22, "O": 62.96, "Si": 14.81}, "how_its_cells_were_made": "The learned potential PET-MAD-S 1.6 cooled 6 melts of about 99 atoms (starting temperature 4100 to 4500 K) at 110 to 120 K/ps, with its pressure corrected to DFT's, to 45% of their starting temperature, and then to 300 K in a few ps. VASP, in r²SCAN+rVV10 without spin, then relaxed each glass's atoms and volume at 0 K. Springs kept the hot anions from pairing. So fast a quench leaves more disorder than a real glass has, and the composition may really crystallise or unmix.", "cell": "Number 1 of 6. One cell's values scatter about the glass's.", "atoms_in_the_cell": {"B": 22, "O": 63, "Si": 15}, "structure": {"method": "A learned potential's quench, last relaxed in r²SCAN+rVV10 by our DFT code.", "cubic_cell_side_angstrom": 11.288, "positions_angstrom": {"B": [[5.97, 7.06, 3.6], [3.68, 5.04, 7.92], [10.62, 2.73, 10.67], [7.9, 2.61, 4.15], [2.65, 9.81, 7.34], [11.13, 2.19, 8.31], [0.9, 7.0, 6.66], [9.36, 9.37, 8.54], [7.69, 3.37, 0.63], [3.96, 3.23, 6.34], [3.13, 7.84, 5.92], [8.79, 3.84, 5.88], [4.48, 8.28, 2.11], [5.34, 4.08, 0.21], [9.23, 1.51, 0.79], [5.62, 6.95, 5.91], [3.26, 4.27, 1.58], [7.97, 10.89, 1.69], [4.86, 1.65, 7.79], [6.34, 2.47, 2.26], [1.21, 3.98, 4.58], [4.38, 0.84, 2.15]], "O": [[0.25, 5.95, 7.28], [4.52, 5.75, 8.77], [6.96, 4.89, 8.08], [6.09, 9.93, 7.66], [4.39, 0.04, 1.06], [8.09, 2.15, 0.25], [8.73, 5.16, 6.09], [4.05, 2.8, 5.04], [2.41, 4.72, 8.3], [8.91, 6.59, 8.26], [7.87, 10.16, 2.81], [5.57, 1.45, 2.54], [6.03, 4.4, 10.41], [10.43, 2.1, 0.6], [3.82, 3.66, 2.65], [3.75, 2.27, 7.32], [4.95, 7.12, 2.69], [1.58, 10.61, 7.65], [7.23, 9.68, 5.26], [0.08, 7.86, 5.96], [6.86, 6.83, 9.86], [5.36, 9.97, 10.22], [2.85, 7.46, 4.55], [6.23, 3.33, 1.08], [9.56, 8.75, 4.27], [10.73, 5.4, 1.56], [1.48, 4.04, 5.91], [0.88, 9.17, 3.79], [8.54, 2.91, 6.87], [6.8, 7.02, 6.67], [1.63, 2.85, 3.91], [2.8, 9.27, 6.12], [2.24, 7.06, 6.79], [10.86, 1.89, 9.63], [8.33, 4.51, 0.8], [7.19, 1.8, 4.96], [11.11, 1.21, 7.38], [3.23, 8.79, 2.35], [9.08, 0.4, 1.53], [9.36, 6.5, 10.86], [5.75, 6.28, 4.7], [8.93, 3.41, 4.57], [0.63, 4.99, 3.88], [3.31, 1.13, 2.93], [4.07, 4.4, 0.46], [7.5, 2.78, 2.85], [7.99, 0.29, 6.97], [10.46, 10.14, 8.5], [0.09, 3.48, 8.0], [6.07, 2.09, 7.32], [7.0, 10.89, 0.73], [3.56, 9.63, 8.36], [1.32, 7.04, 2.41], [4.52, 7.57, 6.32], [10.9, 10.42, 5.82], [4.77, 0.67, 8.71], [8.63, 9.15, 7.4], [5.36, 8.92, 1.29], [10.46, 4.08, 10.56], [8.92, 8.75, 9.7], [7.15, 7.77, 3.48], [1.98, 4.69, 1.52], [4.18, 4.52, 6.73]], "Si": [[7.44, 10.05, 6.81], [7.87, 5.94, 7.21], [1.07, 4.58, 7.39], [2.08, 8.14, 3.34], [7.45, 1.74, 6.58], [9.78, 5.14, 0.3], [8.48, 7.19, 9.69], [6.04, 5.55, 9.23], [8.0, 9.05, 3.97], [0.04, 10.89, 7.32], [11.03, 9.05, 4.94], [0.84, 5.52, 2.35], [5.52, 10.29, 0.49], [4.94, 10.34, 8.72], [3.19, 2.57, 3.7]]}}, "density": {"method": "The volume that VASP's r²SCAN+rVV10 gave after the learned potential's quench.", "known_error": "It was 4% from the measured density (root mean square) in 45 oxide glasses and dense films.", "g_per_cm3": 1.92}, "thermal_conductivity": {"method": "Calculated by the harmonic theory of Allen and Feldman, in r²SCAN+rVV10 without spin, by our plane-wave PAW DFT code. That relaxed the cell's atoms again at its volume, to 0.003 eV/Å, and found its force constants by perturbation theory, at 500 eV and Γ. They were interpolated to 4×4×4 wavevectors, with the long-ranged forces of the Born charges. A mode's diffusivity sums its couplings to the others by the heat flux, and we gave that sum's delta function a Gaussian's standard deviation of 1.9 meV, which is four spacings of the lower half of the modes. The modes have Bose–Einstein statistics, and the structure is frozen at every temperature. Anharmonicity, the long free paths of sound waves, any electrons' heat and a film's interfaces are left out.", "known_error": "It usually reads low, and it failed its check on films. For about 55 bulk oxide glasses at room temperature, it gave a median 0.8 of the measured value, and 0.65 to 1.1 for eight in ten. About a quarter of those were measured as diffusivities, which we multiplied by our own heat capacities. For 19 oxide and nitride films the median was 0.8 too, but that range was 0.5 to 1.6, and it predicted the changes between one laboratory's films no better than assuming none. In–Zn and In–Ga–Zn oxides read 0.45 to 0.75, and no oxide of Hf or Zr could be checked. Other temperatures are nearly unchecked, and the cold values can be much lower still, as Si₃N₄'s was at 100 K.", "at_300_k_w_per_m_k": 0.62, "along_x_y_and_z_at_300_k_w_per_m_k": [0.643, 0.516, 0.701], "by_temperature_w_per_m_k": {"100 K": 0.311, "150 K": 0.421, "200 K": 0.504, "250 K": 0.569, "300 K": 0.62, "400 K": 0.697, "500 K": 0.75, "600 K": 0.787}}, "dielectric_response": {"method": "Perturbation theory in r²SCAN+rVV10 by our DFT code, on a shifted 2×2×2 mesh, with the ions' part from the harmonic modes at Γ. One soft mode can dominate that part in a cell.", "known_error": "These weren't themselves checked against measurements. In 356 oxide cells both constants were a median 2% above those of a method in VASP, whose static constant erred by about 25% against measured oxides. That one was 1.6 to 1.8 times too high for five of nine films with much La or Zr, and only 0.4 to 0.6 of the four highest measured constants, those of Nb₂O₅, SrTa₂O₆, LaLuO₃ and a bismuth borate.", "electronic_dielectric_constant": 2.07, "static_dielectric_constant": 3.47, "mean_born_charges_e": {"B": 2.17, "O": -1.53, "Si": 3.25}}, "run_times": ["r²SCAN+rVV10 relaxation, perturbation theory with a field and Allen–Feldman sums in our DFT code (100 atoms): 418 s on 16 vCPUs (AMD EPYC)."]}